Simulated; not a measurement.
{"material": "amorphous SiO₂/largely crystalline HfO₂ with an oxide layer of V", "family": "dipole layers between amorphous silica and largely crystalline hafnia", "design": {"dopant": "V", "codopant": null, "share": 50}, "added_cations_1e14_per_cm2": {"V": 7.26}, "method": "Learned potentials made this structure. NEP89 quenched the two films, and PET-MAD relaxed them, and then, with every mass set to 25 u, melted the middle of the stack at 5000 K, held it at 3200 K for 4.5 ps, cooled it to 1400 K in 9 ps and then to 100 K, and relaxed it. r²SCAN at 500 eV (PAW, Γ point, dipole correction) then relaxed it for up to 12 steps, towards 0.12 eV/Å. Atoms tagged 0 stayed where the potentials put them, and those tagged 2 moved as one body. The undoped stacks' and crystalline oxides' values were calculated beforehand in the DFT code, with the same PAW files. A threshold shift is the vacuum step of a blank, which is the same stack with a layer of HfO₂, less this stack's.", "check_against_measurements": "This method missed its check: for six elements, differences between mean shifts were 0.32 V off, where 0.25 was allowed and predicting no change gives 0.44. That supports a large change's direction, and not its size. The other quantities are unchecked. No measured shift was compared for V.", "limits": "There is no silicon channel, gate metal or fixed charge, and the layer was put at the interface by hand. The potentials have no explicit long-range electrostatics. PET-MAD's energies favour large dipoles more than r²SCAN's do, so it probably exaggerates differences between layers. The slab's free faces can set its gap. The melt's height is fixed by an assumed volume for each oxide, which the added thickness mostly repeats.", "note": "This is one small glass. Its step scatters from glass to glass by 0.6 to 1.2 V, depending on the layer, so only the mean of many is a prediction. A state's shares are as the DFT code divides it among the atoms, and another division would give other shares.", "zero_of_the_shifts": "The blank only adds HfO₂ to HfO₂, which should shift nothing, yet its vacuum step lies 0.26 ± 0.05 V from that of the stack with no layer, for an unknown cause. So the zero of these shifts is unsure by about that much, and those from the blank were mostly more negative than the measured ones.", "threshold_shift_of_all_cells_V": {"mean": -0.254, "standard_error": 0.067, "cells": 125, "mean_from_the_stack_with_no_layer": 0.003}, "r2SCAN": {"vacuum_step_hafnia_less_silica_eV": -1.651, "slab_gap_eV": 2.201, "highest_filled_state_shares": {"O": 0.95, "Si": 0.0, "Hf": 0.05, "V": 0.0}, "lowest_empty_state_shares": {"O": 0.24, "Si": 0.0, "Hf": 0.03, "V": 0.73}, "threshold_shift_V": 0.361, "largest_force_left_eV_per_angstrom": 0.368, "dopants": {"V": {"effective_coordination_number": 4.01, "oxygen_bond_angstrom": 1.737, "share_of_its_oxygens_on_Si": 0.21, "share_of_its_oxygens_on_Hf": 0.48}}, "Si_O_Si_bridges": 44, "oxygens_on_one_Si": 8, "O_O_bonds": 0}, "structure_from_the_learned_potentials": {"cell_angstrom": [10.5, 10.5, 30.0], "elements": "O Si O Si O O O Si Si Si Si O O O O O O O Si O O O O O O O O Si Si O O O Si Si Si Si O O O O O Si O Si Si O O Si O O O Si Si Si O O Si O O O O O O O O O O Si Si O O Si O O O Hf Hf O O O O Hf Hf O O Hf O O O Hf Hf O Hf O O O O O O Hf Hf Hf O Hf Hf O O O O O O O O O Hf Hf Hf O O O O Hf Hf O O O Hf O O Hf O Hf Hf O Hf O O O O Hf O O O O O O O V V O V O O V O V O O O V O V O O O V O O O O O O", "tags": "0001110010001000011100110010001011000011000011100001111111001111101111101221112211222212211111211122221112111111111222212222221111212121221222221111111111111111111111111111", "positions_angstrom": [[5.39, 8.342, 5.847], [2.246, 3.444, 5.93], [2.34, 6.485, 7.915], [2.55, 10.211, 12.604], [8.999, 5.348, 10.553], [2.6, 0.052, 14.165], [1.194, 2.421, 5.213], [0.856, 8.887, 6.429], [7.937, 4.253, 10.068], [4.861, 2.137, 6.545], [2.404, 6.354, 6.286], [0.125, 1.775, 7.538], [9.731, 9.136, 10.426], [1.341, 10.381, 5.992], [5.27, 7.155, 8.162], [6.27, 3.005, 6.557], [5.158, 4.375, 8.405], [3.982, 3.153, 10.446], [2.702, 2.393, 11.064], [3.439, 6.232, 11.862], [3.773, 2.955, 5.638], [7.704, 4.504, 8.441], [9.143, 4.596, 17.786], [5.568, 3.932, 13.659], [3.962, 6.274, 5.917], [1.108, 8.76, 8.027], [2.448, 7.94, 10.153], [6.443, 4.4, 7.41], [5.823, 9.786, 6.46], [7.312, 9.922, 5.871], [7.661, 0.171, 10.417], [1.628, 7.661, 5.691], [5.038, 3.848, 15.201], [6.776, 3.61, 12.63], [0.986, 2.712, 8.518], [5.941, 8.342, 9.018], [6.418, 5.698, 6.418], [5.719, 9.681, 8.089], [3.097, 1.003, 11.769], [10.214, 7.857, 12.942], [4.353, 1.982, 8.096], [0.433, 1.247, 6.035], [5.031, 0.62, 5.987], [8.786, 10.09, 6.424], [10.112, 9.22, 12.016], [5.079, 8.141, 10.429], [3.452, 8.887, 12.323], [1.553, 7.498, 8.928], [9.752, 8.802, 6.161], [9.444, 0.815, 5.572], [1.853, 4.984, 5.595], [2.212, 5.17, 12.259], [0.004, 5.304, 10.006], [3.677, 7.745, 11.198], [1.028, 9.969, 12.105], [2.338, 3.534, 12.164], [7.331, 1.701, 10.692], [6.254, 2.192, 9.609], [0.121, 3.906, 9.165], [8.699, 10.322, 8.04], [7.524, 8.292, 9.314], [6.718, 4.423, 11.19], [8.187, 3.92, 13.386], [0.192, 6.677, 9.195], [1.671, 2.041, 9.842], [2.088, 3.343, 7.529], [1.037, 5.463, 11.213], [8.472, 9.61, 9.503], [4.923, 2.974, 9.197], [8.539, 2.745, 10.365], [6.788, 2.016, 12.198], [5.295, 6.881, 6.56], [1.496, 4.73, 17.006], [7.829, 0.602, 24.783], [7.501, 9.352, 22.97], [4.721, 5.876, 20.513], [3.264, 0.982, 15.752], [4.867, 7.242, 18.608], [10.27, 0.607, 24.732], [4.972, 9.358, 22.773], [0.928, 9.401, 19.228], [10.043, 2.345, 20.657], [1.138, 4.102, 23.258], [2.578, 4.101, 24.785], [5.019, 7.606, 24.732], [8.974, 5.852, 24.358], [8.031, 5.932, 19.624], [7.829, 4.102, 24.787], [2.251, 2.352, 22.971], [9.773, 5.974, 20.698], [7.398, 7.866, 19.388], [4.734, 2.333, 15.639], [7.497, 3.959, 19.376], [8.849, 0.619, 21.018], [2.579, 0.601, 24.784], [8.687, 2.238, 19.099], [8.931, 4.053, 20.878], [3.413, 2.651, 19.195], [7.501, 2.353, 22.971], [3.723, 5.851, 24.36], [3.724, 9.35, 24.358], [6.388, 4.103, 23.26], [5.723, 5.06, 18.79], [7.45, 0.637, 19.558], [10.01, 9.433, 20.669], [2.251, 9.352, 22.97], [0.964, 4.237, 21.069], [8.807, 7.784, 20.937], [9.68, 9.324, 15.256], [1.988, 2.705, 15.088], [3.394, 9.278, 18.968], [3.651, 0.596, 20.695], [6.15, 4.106, 21.073], [8.632, 9.469, 19.059], [4.854, 2.33, 20.664], [1.138, 0.602, 23.259], [8.975, 2.352, 24.36], [10.27, 4.107, 24.729], [10.224, 2.359, 22.774], [7.365, 0.263, 14.958], [7.829, 7.602, 24.784], [1.139, 7.602, 23.256], [8.974, 9.352, 24.359], [2.578, 7.6, 24.783], [10.223, 9.361, 22.773], [10.222, 5.861, 22.773], [4.699, 9.303, 20.61], [2.394, 7.707, 17.276], [0.882, 0.632, 21.096], [2.005, 7.64, 19.404], [2.251, 5.85, 22.97], [2.131, 0.654, 19.287], [6.388, 7.602, 23.259], [6.139, 0.63, 21.163], [6.388, 0.601, 23.258], [2.193, 0.888, 17.344], [7.501, 5.851, 22.972], [10.27, 7.607, 24.729], [0.811, 7.545, 21.088], [3.724, 2.351, 24.36], [4.973, 2.358, 22.776], [5.019, 4.106, 24.731], [5.02, 0.604, 24.731], [4.972, 5.861, 22.775], [8.916, 10.091, 12.729], [10.167, 6.768, 16.055], [6.125, 9.53, 19.192], [3.944, 8.323, 17.277], [9.549, 7.684, 14.632], [0.27, 6.335, 18.833], [2.364, 3.92, 19.888], [5.984, 4.766, 16.183], [4.204, 9.767, 16.438], [9.006, 3.271, 14.831], [3.591, 4.063, 21.153], [10.402, 5.477, 17.225], [1.066, 2.525, 19.347], [4.797, 7.163, 16.209], [2.801, 5.511, 19.328], [5.794, 6.16, 17.269], [7.949, 3.023, 15.983], [8.836, 0.14, 14.405], [6.194, 2.261, 19.166], [10.266, 4.314, 15.377], [6.069, 7.532, 21.009], [1.896, 4.325, 15.27], [3.609, 4.657, 15.336], [7.218, 7.018, 17.438], [1.697, 5.352, 13.797], [9.705, 1.664, 14.484], [3.502, 7.554, 20.84], [8.028, 7.331, 14.479]]}, "structure_after_r2SCAN": {"cell_angstrom": [10.5, 10.5, 30.0], "elements": "O Si O Si O O O Si Si Si Si O O O O O O O Si O O O O O O O O Si Si O O O Si Si Si Si O O O O O Si O Si Si O O Si O O O Si Si Si O O Si O O O O O O O O O O Si Si O O Si O O O Hf Hf O O O O Hf Hf O O Hf O O O Hf Hf O Hf O O O O O O Hf Hf Hf O Hf Hf O O O O O O O O O Hf Hf Hf O O O O Hf Hf O O O Hf O O Hf O Hf Hf O Hf O O O O Hf O O O O O O O V V O V O O V O V O O O V O V O O O V O O O O O O", "tags": "0001110010001000011100110010001011000011000011100001111111001111101111101221112211222212211111211122221112111111111222212222221111212121221222221111111111111111111111111111", "positions_angstrom": [[5.39, 8.342, 5.847], [2.246, 3.444, 5.93], [2.34, 6.485, 7.915], [2.64, 10.26, 12.568], [9.036, 5.338, 10.559], [2.724, 0.164, 14.109], [1.194, 2.421, 5.213], [0.856, 8.887, 6.429], [7.976, 4.25, 10.051], [4.861, 2.137, 6.545], [2.404, 6.354, 6.286], [0.125, 1.775, 7.538], [9.74, 9.24, 10.405], [1.341, 10.381, 5.992], [5.27, 7.155, 8.162], [6.27, 3.005, 6.557], [5.158, 4.375, 8.405], [3.996, 3.196, 10.426], [2.733, 2.41, 11.036], [3.514, 6.23, 11.785], [3.773, 2.955, 5.638], [7.704, 4.504, 8.441], [9.362, 4.979, 17.661], [5.624, 4.118, 13.562], [3.962, 6.274, 5.917], [1.108, 8.76, 8.027], [2.451, 7.954, 10.148], [6.443, 4.4, 7.41], [5.823, 9.786, 6.46], [7.312, 9.922, 5.871], [7.596, 0.169, 10.401], [1.628, 7.661, 5.691], [5.167, 4.137, 15.125], [6.831, 3.653, 12.6], [0.986, 2.712, 8.518], [5.941, 8.342, 9.018], [6.418, 5.698, 6.418], [5.719, 9.681, 8.089], [3.2, 1.023, 11.701], [10.118, 8.07, 12.894], [4.353, 1.982, 8.096], [0.433, 1.247, 6.035], [5.031, 0.62, 5.987], [8.786, 10.09, 6.424], [10.151, 9.427, 11.97], [5.093, 8.171, 10.421], [3.479, 8.892, 12.315], [1.553, 7.498, 8.928], [9.752, 8.802, 6.161], [9.444, 0.815, 5.572], [1.853, 4.984, 5.595], [2.283, 5.189, 12.167], [0.022, 5.314, 9.979], [3.697, 7.762, 11.173], [1.119, 10.051, 12.053], [2.36, 3.55, 12.139], [7.319, 1.712, 10.677], [6.272, 2.216, 9.575], [0.121, 3.906, 9.165], [8.699, 10.322, 8.04], [7.528, 8.293, 9.316], [6.773, 4.46, 11.167], [8.25, 3.841, 13.393], [0.176, 6.696, 9.177], [1.682, 2.048, 9.84], [2.088, 3.343, 7.529], [1.102, 5.486, 11.141], [8.447, 9.632, 9.495], [4.931, 2.978, 9.183], [8.554, 2.731, 10.36], [6.747, 2.067, 12.16], [5.295, 6.881, 6.56], [1.675, 4.946, 16.915], [8.179, 0.996, 24.562], [7.851, 9.746, 22.749], [5.07, 6.254, 20.314], [3.488, 1.228, 15.577], [5.278, 7.637, 18.392], [10.62, 1.001, 24.511], [5.323, 9.752, 22.553], [1.272, 9.774, 19.03], [10.386, 2.733, 20.437], [1.489, 4.496, 23.038], [2.928, 4.495, 24.564], [5.37, 8.001, 24.511], [9.325, 6.246, 24.138], [8.303, 6.317, 19.488], [8.179, 4.496, 24.566], [2.602, 2.746, 22.75], [10.066, 6.369, 20.51], [7.723, 8.247, 19.15], [4.906, 2.637, 15.619], [7.84, 4.329, 19.149], [9.195, 1.0, 20.816], [2.929, 0.995, 24.564], [9.042, 2.606, 18.893], [9.279, 4.432, 20.658], [3.75, 3.02, 18.98], [7.851, 2.747, 22.75], [4.074, 6.245, 24.139], [4.075, 9.744, 24.138], [6.739, 4.498, 23.039], [6.03, 5.421, 18.569], [7.8, 1.018, 19.36], [10.341, 9.814, 20.45], [2.601, 9.746, 22.749], [1.321, 4.628, 20.841], [9.125, 8.189, 20.718], [9.125, 9.339, 15.187], [2.192, 2.916, 14.934], [3.743, 9.628, 18.769], [4.008, 0.971, 20.482], [6.488, 4.495, 20.859], [8.971, 9.852, 18.833], [5.198, 2.717, 20.442], [1.488, 0.996, 23.038], [9.325, 2.747, 24.139], [10.62, 4.501, 24.508], [10.574, 2.753, 22.554], [7.201, 0.699, 14.552], [8.18, 7.996, 24.563], [1.489, 7.996, 23.036], [9.324, 9.746, 24.138], [2.929, 7.995, 24.562], [10.573, 9.755, 22.552], [10.573, 6.255, 22.552], [5.046, 9.675, 20.4], [2.731, 8.056, 17.092], [1.226, 1.021, 20.877], [2.33, 8.022, 19.201], [2.601, 6.245, 22.749], [2.474, 1.042, 19.109], [6.739, 7.996, 23.038], [6.488, 1.027, 20.95], [6.738, 0.996, 23.037], [2.454, 1.167, 17.16], [7.852, 6.245, 22.752], [10.62, 8.001, 24.508], [1.136, 7.926, 20.877], [4.074, 2.745, 24.14], [5.324, 2.752, 22.555], [5.369, 4.5, 24.51], [5.37, 0.998, 24.51], [5.323, 6.255, 22.554], [9.066, 10.456, 12.64], [10.465, 7.03, 15.86], [6.461, 9.919, 18.989], [4.287, 8.671, 17.089], [9.475, 7.738, 14.536], [0.551, 6.714, 18.642], [2.702, 4.31, 19.665], [6.18, 5.104, 15.98], [4.57, 10.113, 16.261], [9.125, 3.408, 14.893], [3.935, 4.456, 20.929], [10.661, 5.808, 17.099], [1.408, 2.912, 19.127], [5.127, 7.517, 16.013], [3.146, 5.883, 19.08], [6.134, 6.505, 17.064], [8.105, 3.354, 16.108], [8.728, 0.351, 14.329], [6.537, 2.646, 18.956], [10.414, 4.484, 15.285], [6.404, 7.926, 20.794], [2.04, 4.519, 15.163], [3.737, 4.942, 15.266], [7.584, 7.338, 17.21], [1.776, 5.48, 13.69], [9.746, 1.722, 14.752], [3.841, 7.913, 20.62], [8.145, 6.908, 14.36]]}, "run_times": ["melt and quench of 2 cells with the learned potential PET-MAD, 64 runs (172 atoms): 2,081 to 5,936 s each on 4 vCPUs (AMD EPYC, Intel Xeon).", "r²SCAN relaxation, 128 runs (172 atoms): 104 to 733 s each on 16 vCPUs (AMD EPYC, Intel Xeon).", "HSE06 single point, 4 runs (172 atoms): 557 to 805 s each on 16 vCPUs (AMD EPYC)."]}